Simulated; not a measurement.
{"series": "Zn(C2H5)F*, on the clean faces of conductors", "what_changes": "the face", "about": "These values are gathered from the members' own records, and the series may have further members that aren't given here. A pair of members is compared in the methods that have both. The methods disagree on it if two put it in opposite orders, each by more than any stated margin, and it's otherwise too close to tell if one is within that margin. Signs are counted likewise. A percentage is null where the mean size is within the margin. Agreement between methods doesn't show that they're right.", "quantities": [{"quantity": "the energy of Zn(C2H5)F(g) → Zn(C2H5)F*, in eV", "methods_and_checks": ["Plane-wave PAW DFT. rev-vdW-DF2 made the structures and vibrations, from starts that learned potentials proposed, and r²SCAN+rVV10, optB88-vdW and RPBE are single points on those structures. optB88-vdW is close kin to rev-vdW-DF2, so their agreement shows little, and RPBE has no dispersion, so it binds large fragments too weakly. A star marks what is adsorbed. Each fragment is alone in its cell on a clean face, where a film that grows is crowded and rough. Energies are electronic, with no zero-point energy unless they say so. Against 9 binding energies of H, O and small molecules on Ru, Rh and Ir, derived from measurements, the mean absolute error was 0.33 eV (29% of the mean size) in rev-vdW-DF2, 0.49 (43%) in r²SCAN+rVV10, 0.33 (29%) in optB88-vdW and 0.29 (25%) in RPBE. In rev-vdW-DF2, all of them were too strong. RPBE's error is mostly that of NH₃ and two alkanes, which it binds too weakly or not at all. In rev-vdW-DF2, 7 differences between them of over 0.2 eV (0.61 on average) were 25% off, and 100% had the right sign. So rev-vdW-DF2 missed our pass mark (0.2 eV and 25%, with differences under 50% off and 85% right in sign). Trends between faces are barely tested. No measured case had a halogen, a precursor or a large ligand, or was on Mo or a compound. In all 26 whole reactions that were checked against tabulated enthalpies (of metal halides, carbonyls and RuO₄), all four methods put the way from the gaseous precursor to the film too far uphill, by a mean 1.6 to 1.9 eV a molecule (47% to 57% of the mean size). Their spread doesn't show this error, and how it's shared among the steps is unknown."], "members": [{"member": "Ir(111)", "note": "In DFT 2 of its 5 starts didn't stay whole, and the lowest of those became ZnF* + C2H5*, so this minimum may be a high and short-lived one, whose energy is no guide to how strongly the face binds it.", "rev-vdW-DF2": -1.33, "r²SCAN+rVV10": -1.76, "optB88-vdW": -1.39, "RPBE": -0.4}, {"member": "Mo(110)", "note": "In DFT 4 of its 6 starts didn't stay whole, and the lowest of those became Zn(C2H5)* + F*, so this minimum may be a high and short-lived one, whose energy is no guide to how strongly the face binds it.", "rev-vdW-DF2": -1.83, "r²SCAN+rVV10": -2.2, "optB88-vdW": -1.84, "RPBE": -0.53}, {"member": "Pt(111)", "rev-vdW-DF2": -1.15, "r²SCAN+rVV10": -1.59, "optB88-vdW": -1.23, "RPBE": -0.19}, {"member": "Rh(111)", "note": "In DFT 1 of its 5 starts didn't stay whole, and the lowest of those became ZnF* + C2H5*, so this minimum may be a high and short-lived one, whose energy is no guide to how strongly the face binds it.", "rev-vdW-DF2": -1.29, "r²SCAN+rVV10": -1.72, "optB88-vdW": -1.37, "RPBE": -0.32}, {"member": "Ru(0001)", "rev-vdW-DF2": -1.47, "r²SCAN+rVV10": -1.86, "optB88-vdW": -1.52, "RPBE": -0.49}, {"member": "W(110)", "rev-vdW-DF2": -2.07, "r²SCAN+rVV10": -2.42, "optB88-vdW": -2.13, "RPBE": -1.36}], "agreement": {"margin": 0.05, "all methods but RPBE": {"on_each_member's_sign": {"agree": 6, "disagree": 0}, "on_each_pair's_order": {"agree": 14, "disagree": 0, "too_close_to_tell": 1}}, "all methods": {"on_each_member's_sign": {"agree": 6, "disagree": 0}, "on_each_pair's_order": {"agree": 13, "disagree": 0, "too_close_to_tell": 2}}, "r²SCAN+rVV10 against rev-vdW-DF2": {"on_each_member's_sign": {"agree": 6, "disagree": 0}, "on_each_pair's_order": {"agree": 14, "disagree": 0, "too_close_to_tell": 1}, "mean_difference": -0.402, "mean_absolute_difference_as_percent_of_the_mean_size": 26.4, "mean_absolute_difference_in_changes_between_members_as_percent_of_their_mean_size": 10.5}, "optB88-vdW against rev-vdW-DF2": {"on_each_member's_sign": {"agree": 6, "disagree": 0}, "on_each_pair's_order": {"agree": 14, "disagree": 0, "too_close_to_tell": 1}, "mean_difference": -0.0567, "mean_absolute_difference_as_percent_of_the_mean_size": 3.7, "mean_absolute_difference_in_changes_between_members_as_percent_of_their_mean_size": 6.9}, "RPBE against rev-vdW-DF2": {"on_each_member's_sign": {"agree": 6, "disagree": 0}, "on_each_pair's_order": {"agree": 13, "disagree": 0, "too_close_to_tell": 2}, "mean_difference": 0.975, "mean_absolute_difference_as_percent_of_the_mean_size": 64.0, "mean_absolute_difference_in_changes_between_members_as_percent_of_their_mean_size": 48.9}}}]}